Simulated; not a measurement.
{"material": "amorphous Hf₈₇Si₁₃ oxide", "family": "amorphous high-κ oxides", "design": {"base": "Hf", "second": "Si", "second_percent": 13, "third": null, "third_percent": 0, "fourth": null, "fourth_percent": 0, "nitrogen": 0}, "nominal_atomic_percent": {"Hf": 29.0, "O": 66.67, "Si": 4.33}, "method": "One cell of this glass, which learned potentials quenched from the melt and DFT then relaxed. One cell's values scatter about the glass's. Springs kept the hot anions from pairing. So fast a quench leaves more disorder than a real glass has, and the composition may really crystallise or unmix. VASP then calculated the cells in r²SCAN+rVV10 at one k-point, without spin. A cell counts as relaxed if no force is over 0.15 eV/Å. A learned potential proposes how the ions follow a strain or a field, and directions in which it slides are pinned. That can leave one cell's modulus a fifth too high. The moduli are Voigt's averages, an upper bound. Neighbours are counted within 1.32 times the cation's usual distance to its three nearest anions, and their means are over the cations. The mean bond length averages each kind of bond's median. The formation energy is from the elements' crystals and molecules, whose runs had their own cutoff and k-meshes, with no correction. The electrons' responses are plain r²SCAN's. The spectrum is of independent electrons on a finer mesh, with the empty bands raised by HSE06's shift. Tauc's line is fitted where α is 30,000 to 200,000 per cm, and no gap is given where it ends well below the cells' lowest transitions. The index is at 633 nm, from ε∞ in a finite field, with that spectrum's dispersion.", "check_against_measurements": {"summary": "Against measurements on dense films and bulk glasses of oxides and oxynitrides, this method's mean error, and its root-mean-square error in a change, were: density 1% low and 5% (45 cases); Young's modulus 18% low and 21% (29 cases); index 1% high and 3% (34 cases); dielectric constant κ 3% low and 37% (76 cases); Tauc gap 13% low and 23% (31 cases, and 1 with no value). Over amorphous materials of all sorts, they were 1% high and 2% for 50 bond lengths, and 1% high and 13% for 53 coordination numbers. No formation energy or thermal conductivity was compared.", "properties": {"density": {"bar": "met", "least_change_taken_as_resolved": "12%"}, "Young's modulus": {"bar": "missed, with an error in a change of 21% (23% among films), against a bar of 11% and 64% for predicting no change", "least_change_taken_as_resolved": "26%"}, "refractive index": {"bar": "missed, with an error in a change of 4.1% among films, against a bar of 3.5% and 19% for predicting no change", "least_change_taken_as_resolved": "7%"}, "dielectric constant κ": {"bar": "missed, with an error in a change of 37% (45% among films), against a bar of 15% and 90% for predicting no change", "least_change_taken_as_resolved": "57%"}, "Tauc gap": {"bar": "missed, with an error in a change of 23%, against a bar of 9% and 39% for predicting no change", "least_change_taken_as_resolved": "26%"}, "mean bond length": {"bar": "missed, with an error in a change of 2.7% among films, against a bar of 2% and 22% for predicting no change", "least_change_taken_as_resolved": "4%"}, "mean coordination number": {"bar": "missed, with an error in a change of 13% (15% among films), against a bar of 10% and 69% for predicting no change", "least_change_taken_as_resolved": "17%"}}}, "atoms_in_the_cell": {"Hf": 29, "O": 68, "Si": 5}, "density_g_per_cm3": 8.712, "youngs_modulus_gpa": 139.513, "mean_coordination": 6.147, "mean_bond_length_angstrom": 2.064, "formation_energy_ev_per_atom": -3.617, "static_dielectric_constant": 18.986, "refractive_index": 2.04, "tauc_gap_ev": 5.666, "bulk_modulus_gpa": 92.123, "shear_modulus_gpa": 55.913, "electronic_dielectric_constant": 4.049, "hse06_gap_between_levels_at_gamma_ev": 5.315, "failures": [], "structure_from_the_learned_potential": {"cubic_cell_side_angstrom": 10.705, "positions_angstrom": {"Hf": [[6.265, 1.49, 9.329], [10.117, 9.394, 7.409], [0.239, 9.906, 10.388], [6.975, 3.044, 3.174], [1.834, 0.956, 5.677], [9.694, 1.837, 4.99], [2.386, 7.295, 8.919], [0.98, 4.301, 4.096], [10.178, 6.45, 5.97], [9.591, 9.62, 4.001], [5.854, 8.805, 9.771], [4.558, 0.308, 3.772], [8.174, 6.795, 8.526], [10.188, 1.831, 8.604], [4.556, 2.434, 6.472], [2.717, 2.339, 9.723], [4.869, 6.722, 6.587], [8.102, 3.873, 10.55], [0.882, 7.317, 1.697], [5.201, 4.567, 8.962], [4.819, 7.718, 2.13], [2.079, 8.075, 4.55], [0.098, 2.299, 1.158], [7.028, 10.17, 6.475], [8.138, 7.542, 0.978], [2.78, 4.849, 1.222], [7.644, 3.776, 6.826], [3.945, 9.721, 7.093], [7.901, 0.424, 1.633]], "O": [[3.227, 0.96, 7.295], [4.511, 5.575, 2.222], [2.027, 2.923, 0.903], [8.153, 8.728, 7.348], [2.329, 6.679, 0.206], [1.268, 3.031, 8.338], [1.018, 5.274, 2.036], [2.881, 4.137, 3.335], [4.56, 2.609, 8.603], [5.574, 4.429, 6.883], [5.358, 0.457, 5.703], [8.493, 5.621, 6.744], [0.523, 8.698, 3.148], [6.428, 6.587, 5.302], [10.092, 7.274, 7.815], [9.594, 10.601, 8.996], [0.314, 0.31, 4.43], [6.588, 1.999, 7.255], [7.336, 4.63, 8.726], [1.534, 5.609, 8.403], [7.916, 8.431, 9.901], [6.678, 0.032, 0.035], [5.865, 10.38, 8.275], [8.743, 7.052, 4.357], [1.076, 8.962, 8.72], [0.632, 4.812, 6.268], [7.722, 4.869, 2.626], [7.501, 9.166, 4.693], [10.3, 8.15, 0.388], [9.894, 0.497, 1.019], [3.041, 3.863, 6.71], [4.528, 9.228, 0.757], [10.073, 3.341, 10.354], [4.939, 9.088, 3.53], [9.709, 4.853, 4.374], [5.441, 8.68, 6.356], [3.772, 0.746, 10.36], [9.386, 2.73, 6.945], [3.91, 6.121, 4.809], [8.488, 5.912, 10.45], [6.119, 3.306, 10.505], [3.284, 0.404, 2.245], [6.787, 7.361, 2.805], [1.967, 9.554, 0.622], [0.868, 2.647, 5.276], [0.022, 8.542, 5.609], [8.172, 2.129, 9.342], [0.485, 0.595, 7.163], [7.856, 2.944, 4.894], [0.986, 1.192, 10.054], [6.055, 7.327, 0.493], [6.134, 1.199, 2.776], [8.145, 2.528, 1.49], [10.575, 2.862, 3.039], [1.044, 6.392, 4.497], [9.608, 6.533, 2.114], [2.866, 9.938, 5.178], [2.785, 7.616, 2.708], [3.541, 4.216, 10.174], [6.213, 7.129, 8.368], [8.494, 9.255, 2.157], [8.932, 0.1, 6.009], [2.944, 7.824, 6.634], [8.687, 0.762, 3.518], [3.937, 8.732, 8.889], [5.365, 3.846, 4.099], [4.016, 6.076, 8.375], [3.495, 1.836, 4.79]], "Si": [[7.155, 7.622, 4.365], [8.906, 5.718, 3.299], [1.67, 4.343, 7.421], [4.236, 4.947, 3.752], [3.352, 10.377, 0.822]]}}, "structure_relaxed_by_dft": {"cubic_cell_side_angstrom": 10.687, "positions_angstrom": {"Hf": [[6.246, 1.501, 9.321], [10.09, 9.385, 7.394], [0.245, 9.896, 10.37], [6.958, 3.028, 3.161], [1.83, 0.971, 5.664], [9.677, 1.816, 5.016], [2.364, 7.292, 8.903], [0.976, 4.297, 4.082], [10.161, 6.456, 5.943], [9.58, 9.598, 3.983], [5.838, 8.808, 9.769], [4.544, 0.291, 3.788], [8.169, 6.763, 8.507], [10.163, 1.832, 8.602], [4.557, 2.444, 6.471], [2.731, 2.344, 9.675], [4.851, 6.712, 6.58], [8.101, 3.862, 10.551], [0.878, 7.3, 1.689], [5.227, 4.627, 8.956], [4.803, 7.692, 2.125], [2.082, 8.068, 4.536], [0.108, 2.286, 1.16], [7.014, 10.138, 6.477], [8.123, 7.524, 0.967], [2.776, 4.829, 1.205], [7.629, 3.786, 6.789], [3.934, 9.719, 7.091], [7.889, 0.415, 1.639]], "O": [[3.207, 0.974, 7.306], [4.516, 5.554, 2.216], [2.023, 2.922, 0.873], [8.121, 8.686, 7.337], [2.336, 6.662, 0.206], [1.258, 3.035, 8.322], [1.016, 5.252, 2.032], [2.877, 4.115, 3.321], [4.574, 2.634, 8.586], [5.571, 4.439, 6.882], [5.326, 0.432, 5.727], [8.479, 5.624, 6.716], [0.527, 8.692, 3.126], [6.41, 6.574, 5.285], [10.081, 7.269, 7.8], [9.57, 10.573, 8.982], [0.317, 0.307, 4.426], [6.583, 2.005, 7.245], [7.372, 4.59, 8.707], [1.51, 5.604, 8.399], [7.884, 8.406, 9.87], [6.661, 0.025, 0.04], [5.85, 10.369, 8.273], [8.724, 7.058, 4.342], [1.078, 8.975, 8.677], [0.635, 4.823, 6.242], [7.705, 4.857, 2.592], [7.479, 9.163, 4.685], [10.283, 8.131, 0.37], [9.888, 0.484, 1.021], [3.033, 3.857, 6.692], [4.536, 9.222, 0.773], [10.067, 3.335, 10.339], [4.92, 9.043, 3.556], [9.685, 4.854, 4.367], [5.44, 8.656, 6.384], [3.79, 0.766, 10.356], [9.358, 2.738, 6.953], [3.895, 6.11, 4.792], [8.479, 5.898, 10.435], [6.118, 3.317, 10.504], [3.273, 0.405, 2.258], [6.777, 7.35, 2.786], [1.98, 9.541, 0.605], [0.855, 2.654, 5.277], [0.027, 8.533, 5.591], [8.163, 2.102, 9.354], [0.455, 0.618, 7.131], [7.853, 2.938, 4.875], [0.994, 1.186, 10.024], [6.029, 7.296, 0.478], [6.13, 1.177, 2.797], [8.146, 2.509, 1.495], [10.567, 2.862, 3.031], [1.036, 6.395, 4.467], [9.593, 6.53, 2.112], [2.867, 9.933, 5.166], [2.779, 7.599, 2.692], [3.571, 4.21, 10.154], [6.188, 7.011, 8.361], [8.478, 9.234, 2.145], [8.915, 0.082, 6.013], [2.931, 7.825, 6.622], [8.676, 0.754, 3.52], [3.934, 8.711, 8.884], [5.364, 3.833, 4.108], [3.968, 6.065, 8.349], [3.497, 1.836, 4.789]], "Si": [[7.127, 7.621, 4.351], [8.881, 5.711, 3.287], [1.66, 4.346, 7.403], [4.227, 4.927, 3.744], [3.359, 10.371, 0.826]]}}, "run_times": ["melt and quench on the learned potential PET-MAD-S 1.6 (with VASP's single points, to correct its pressure), 6 runs (99 to 102 atoms): 3,299 to 7,846 s each on 4 vCPUs (AMD EPYC, Intel Xeon).", "r²SCAN+rVV10 relaxation in VASP, 6 runs (99 to 102 atoms): 262 to 2,889 s each on 16 vCPUs (AMD EPYC, Intel Xeon).", "r²SCAN response to a field in VASP, 4 runs (99 to 102 atoms): 1,080 to 2,106 s each on 16 vCPUs (AMD EPYC, Intel Xeon).", "r²SCAN+rVV10 force constants in VASP, 4 runs (99 to 102 atoms): 465 to 828 s each on 16 vCPUs (AMD EPYC, Intel Xeon).", "r²SCAN+rVV10 elastic constants in VASP, 6 runs (99 to 102 atoms): 821 to 1,371 s each on 16 vCPUs (AMD EPYC, Intel Xeon).", "HSE06 levels in VASP, 4 runs (99 to 102 atoms): 120 to 216 s each on 16 vCPUs (AMD EPYC, Intel Xeon).", "r²SCAN optical spectrum in VASP, 4 runs (99 to 102 atoms): 606 to 783 s each on 16 vCPUs (AMD EPYC, Intel Xeon)."]}